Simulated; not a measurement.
{"title": "Selective deposition: binding and first reactions of Y(MeCp)₃ [tris(methylcyclopentadienyl)yttrium] on amorphous HfO₂ with 6.7 OH per nm²", "notation": "A star marks what is bound to the surface. MeCp is methylcyclopentadienyl.", "series": [{"series": "Selective deposition: Y(MeCp)₃ [tris(methylcyclopentadienyl)yttrium] on each surface", "what_changes": "the surface"}, {"series": "Selective deposition: each precursor on amorphous HfO₂ with 6.7 OH per nm²", "what_changes": "the precursor"}], "method": {"slab": "The slab was cut from a glass that the learned potential PET-MAD-S 1.6 quenched from the melt, and that r²SCAN+rVV10 relaxed to zero stress. Its lower part is held, and carries three split water molecules. That potential placed the water, and annealed the slab, and r²SCAN+rVV10 then chose among several forms. For this record DFT relaxed all but the 49 held atoms of the slab's 105 (Hf₂₈H₁₄O₆₃), in a periodic cell of 11.05 by 10.82 Å at 92° (1.19 nm²) that is 35 Å high.", "dft": "Plane-wave PAW DFT, with a cutoff of 540 eV (around which the plane waves fade out), the Γ point alone, Gaussian smearing of 0.01 eV and a dipole correction. Each gas is one molecule in a box, at the same cutoff. Structures were converged on r²SCAN+rVV10's own forces, to 0.03 eV/Å unless a doubt says otherwise, by our optimiser, in which a learned potential only chooses the next point. Each energy is then a single point with a search for lower electronic states, magnetic ones included. The values in HSE06-D3(BJ), optB88-vdW, rev-vdW-DF2 and ωB97M-V are such single points on r²SCAN+rVV10's structures, and not those methods' own minima or saddles.", "search_for_poses": "Poses of the whole molecule were proposed by the learned potential PET-MAD-S 1.6.0 and another learned potential, from 240 starts and by brief heating. DFT relaxed 7 of the lowest. The bound state is the lowest that stayed whole, of those and of the reactions' own starts, and a lower one may exist.", "search_for_reactions": "The sorts of reaction were chosen by rule, from the molecule's groups and the face's sites. Each was searched with the potential PET-MAD (PET-MAD-S 1.6, learned from r²SCAN without spin), with D3(BJ) added, from many docked starts at a few sites of each kind and from the lowest poses, by climbing from half-made bonds and by driving them. A second search with a learned potential proposed further paths. DFT followed the likeliest paths of the likeliest sorts, going by their tops and by how firmly their products are held. A product is its own path's, and a lower one may lie at another site. A saddle has a negative curvature in DFT, and was followed down on both sides. No barrier was searched for between the gas, the bound state and a path's own start. A lower path, or another reaction altogether, may exist.", "warnings": "The optimiser's points go through the program's interface for dynamics, which can warn of a trajectory's energy whenever the search jumps to an unrelated structure. A real change of electronic state at a given structure shows against its single point, and is then listed as a doubt.", "states": "All of these are r²SCAN+rVV10's, unless a key names another method. An atom's number is its place in the cell, and a bonded neighbour is any atom within about 1.3 times the sum of the covalent radii, which at a saddle can be a mere contact. Energies count from the surface before the step, with any arriving gas far away. An imaginary wavenumber is from DFT's curvature along a direction that the optimiser's model gave, so its size is a lower limit. A slab's gap and edges are those of the whole thin slab at its k-points, surface states and underside included, so they aren't the material's own. Where a molecule has no bound empty level, its LUMO is a state of its box. The dipole is the whole cell's, and is positive where its positive end is on top. Lists of vibrations hold the other atoms still, and so can give a smaller imaginary one. Positions are those of the molecule and the atoms that hold it, with the vacuum along +z."}, "known_errors": ["This method's transition states missed our check against measurements: r²SCAN+rVV10 put 18 of 19, mostly of small molecules on silicon and metals, lower against the gas than experiments do, and was off by 0.38 eV on average (76% of their mean size, or 3.7 decades in a rate at 250 °C), and rev-vdW-DF2 by 0.30 eV (59%). A second check judged r²SCAN+rVV10's mean errors by pass marks that we fixed beforehand. Its measurements are mostly of small molecules, and its desorptions mostly of weakly bound ones, near 200 K. The 55 free-energy barriers to desorption from metals were 22% off, mostly too high, which passes, but is no better than guessing one value for all (rev-vdW-DF2 was 30% off, mostly too low, and misses). Without Au and Ag r²SCAN+rVV10's error is 32%, which would miss. The 31 on bare oxides and graphite were 18% off, which passes (rev-vdW-DF2 was 29% off, and misses). The 20 prefactors of desorption were 1.5 decades off, mostly too high, which only just passes, but is no better than guessing one value for all. The 16 free-energy barriers to a first reaction on metals were 26% off, mostly too low, which misses (rev-vdW-DF2 was 26% off, mostly too low, and misses). The 14 free-energy barriers to a layer's decomposition on metals were 51% off, mostly too high, which misses, and is no better than guessing one value for all (rev-vdW-DF2 was 50% off, and misses). The worst was four times too high, in a perfect layer that left its fragments no free site, and 3 more layers gave no value. The 10 chances that a precursor reacts at a collision were 4.2 decades off, too high in 8, which misses, and is no better than guessing one value for all (rev-vdW-DF2 was 4.0 decades off, too high in 8, and misses). About half of those references are our estimates from the dose that saturates a face, whereas the calculation is for its best site. The 12 chances that H₂ or CH₄ reacts at a collision with a metal were 1.6 decades off, too high in 12, which passes (rev-vdW-DF2 was 1.0 decades off, too high in 10, and passes). The 43 full layers' densities were 27% off, which misses. On metals the outcome was right for 42 of 43 molecules that react on heating, and 18 of 27 that leave whole, which misses. Another 5 of its slowest cases hadn't ended. No rate was checked for a precursor of Mo, Ru or Hf, on a native oxide, or for any precursor on a layer.", "In r²SCAN+rVV10, 39 bound states moved by 0.02 eV on average (1% of the binding), and by 0.2 eV at most. The tops of 34 fastest reactions moved by 0.11 eV (11% of the barrier): four were lower by 0.1 to 0.5 eV, and three were higher, the worst by 0.8 and 1.2 eV. Once a slower reaction's top fell by 0.5 eV, which made it the fastest. Both searches share their potentials and their rules for sites, so they can miss the same path.", "Outside the rates, energies are electronic ones, extrapolated to no smearing, with no zero-point, thermal or entropy terms and no spin–orbit coupling. They hold for this slab and coverage, and the slab's size wasn't varied for this case.", "The face is one ideal slab, without steps, defects or impurities other than any that its description names, and it carries one such molecule in each cell.", "These are calculated steps on ideal slabs, and no forecast of whether or where a film grows, even where the methods agree. A rule that we built on such steps called 22 of 50 published cases of selective deposition rightly (44%), where always saying “no selectivity” gets 25."], "doubts": ["This is one patch of 1.2 nm² of one glass, whose sites differ from each other and from other patches'.", "Some of these results are doubtful; see the notes after them."], "binding": {"value": {"quantity": "adsorption energy, which is negative where it binds. With its sign turned it's the barrier to desorption, if none lies in the way of adsorption", "eV": {"r²SCAN+rVV10": -1.64, "HSE06-D3(BJ)": -1.71, "optB88-vdW": -1.64, "rev-vdW-DF2": -1.33, "ωB97M-V": -1.69}, "agreement": "The slab's 5 methods with dispersion agree on the sign, and span 0.38 eV, or 23% of r²SCAN+rVV10's value."}, "relaxed_poses_above_the_lowest_in_r²SCAN+rVV10_eV": "0.00, 0.23, 0.23, 0.24, 0.24, 0.26, 0.34. These are the relaxations' own energies, before any search for a lower magnetic state.", "held_by": "1 bond between its Y and the face's O", "shortest_distances_Å": {"its Y to the face's O": 2.32}, "its_most_stretched_bond": "Y–C, by 6%", "states": {"the surface alone": {"bonded_neighbours_Å": {"O103": "H104 0.96, Hf55 2.03", "H104": "O103 0.96"}, "bader_charges_e": {"O103": -1.26, "H104": 0.56}, "gap_eV": {"r²SCAN+rVV10": 4.29, "HSE06-D3(BJ)": 5.31}, "band_edges_from_the_vacuum_eV": {"r²SCAN+rVV10": {"highest_filled": -5.69, "lowest_empty": -1.4}, "HSE06-D3(BJ)": {"highest_filled": -6.39, "lowest_empty": -1.07}}, "dipole_e_Å": 0.45}, "the free molecule": {"bonded_neighbours_Å": {"Y106": "15 C at 2.65 to 2.72"}, "bader_charges_e": {"Y106": 1.95}, "homo_lumo_gap_eV": {"r²SCAN+rVV10": 2.8, "HSE06-D3(BJ)": 3.53}}, "the bound molecule": {"bonded_neighbours_Å": {"O103": "H104 0.99, Hf55 2.06, Y106 2.32", "H104": "O103 0.99", "Y106": "O103 2.32, 15 C at 2.68 to 2.83"}, "bader_charges_e": {"O103": -1.34, "H104": 0.63, "Y106": 2.0, "sum over the atoms from the gas": -0.01}, "gap_eV": {"r²SCAN+rVV10": 2.67, "HSE06-D3(BJ)": 3.42}, "dipole_e_Å": 0.04}}, "vibrations": {"method": "r²SCAN+rVV10, harmonic, with imaginary wavenumbers written as negative", "moving_atoms": "C18H22OY", "zero_point_energy_less_the_reactants_eV": 0.06, "wavenumbers_per_cm": [3233, 3226, 3220, 3220, 3216, 3210, 3204, 3200, 3198, 3191, 3188, 3186, 3167, 3104, 3092, 3068, 3065, 3060, 3043, 3008, 3007, 2982, 1523, 1522, 1520, 1501, 1498, 1496, 1485, 1479, 1478, 1449, 1445, 1438, 1413, 1413, 1408, 1401, 1400, 1387, 1381, 1380, 1377, 1273, 1271, 1264, 1263, 1262, 1261, 1150, 1100, 1087, 1084, 1077, 1071, 1069, 1065, 1059, 1058, 1042, 1040, 1040, 988, 988, 986, 957, 949, 948, 896, 888, 883, 870, 869, 867, 857, 844, 824, 792, 784, 780, 772, 765, 748, 731, 650, 646, 641, 634, 632, 630, 627, 626, 622, 536, 350, 346, 339, 330, 322, 317, 306, 259, 250, 244, 231, 225, 210, 186, 180, 167, 152, 149, 140, 133, 125, 114, 95, 93, 85, 76, 69, 63, 53, 36, 26, 21]}, "positions_Å": "Hf55 4.18 4.75 16.79; O103 5.14 5.62 18.40; H104 5.91 6.14 18.06; Y106 4.81 6.51 20.51; C107 3.51 4.44 21.71; C108 3.02 5.62 22.34; C109 3.18 6.01 23.77; C110 2.24 6.30 21.38; C111 2.26 5.57 20.17; C112 3.05 4.42 20.38; H113 4.11 3.68 22.18; H114 4.16 5.74 24.16; H115 3.05 7.08 23.91; H116 2.43 5.50 24.40; H117 1.69 7.22 21.56; H118 1.72 5.83 19.27; H119 3.24 3.63 19.66; C120 7.46 5.83 20.39; C121 6.84 4.76 21.07; C122 6.76 3.35 20.57; C123 6.40 5.25 22.32; C124 6.72 6.62 22.40; C125 7.40 6.97 21.21; H126 7.92 5.77 19.42; H127 5.73 2.97 20.53; H128 7.32 2.66 21.21; H129 7.21 3.27 19.58; H130 5.92 4.67 23.09; H131 6.53 7.27 23.24; H132 7.81 7.94 20.98; C133 3.72 9.07 20.76; C134 5.11 9.31 20.84; C135 5.82 9.91 22.01; C136 5.65 9.03 19.56; C137 4.60 8.64 18.70; C138 3.40 8.67 19.44; H139 3.02 9.22 21.57; H140 5.83 11.00 21.92; H141 6.85 9.58 22.08; H142 5.32 9.67 22.95; H143 6.70 9.09 19.31; H144 4.72 8.34 17.66; H145 2.40 8.46 19.08"}, "reactions": [{"sort": "exchange of its MeCp with the face's O–H", "equation": "O–H* + Y(MeCp)₃ → O–Y(MeCp)₂* + MeCpH", "reacting_bonds": {"where_the_path's_search_began": "at an OH bonded to one Hf, with the proton of a neighbour, an OH bonded to two Hf", "bonds_to_form": ["H99–C120", "Y106–O103"], "bonds_to_break": ["O72–H99"], "bonds_free_to_break_or_stay": ["Y106–C120", "Y106–C121", "Y106–C123", "Y106–C124", "Y106–C125"]}, "outcome": "One saddle was found on the path. Another proposed path has a saddle 0.26 eV lower in r²SCAN+rVV10, but was passed over, as its product was poorer or its other stages higher or not found.", "values": [{"quantity": "barrier, from the bound molecule to the highest saddle", "eV": {"r²SCAN+rVV10": 0.66, "HSE06-D3(BJ)": 0.67, "optB88-vdW": 0.5, "rev-vdW-DF2": 0.51, "ωB97M-V": 0.94}, "agreement": "The slab's 5 methods with dispersion span 0.44 eV, or 67% of r²SCAN+rVV10's value."}, {"quantity": "energy of the highest saddle, from the reactants apart", "eV": {"r²SCAN+rVV10": -0.98, "HSE06-D3(BJ)": -1.04, "optB88-vdW": -1.14, "rev-vdW-DF2": -0.82, "ωB97M-V": -0.75}, "agreement": "The slab's 5 methods with dispersion agree on the sign, and span 0.39 eV, or 40% of r²SCAN+rVV10's value."}, {"quantity": "energy of the path's last minimum, from the reactants apart. It lies near or above the products apart, and no barrier between the two is known", "eV": {"r²SCAN+rVV10": -1.31, "HSE06-D3(BJ)": -1.44, "optB88-vdW": -1.55, "rev-vdW-DF2": -1.16, "ωB97M-V": -1.32}, "agreement": "The slab's 5 methods with dispersion agree on the sign, and span 0.39 eV, or 30% of r²SCAN+rVV10's value."}, {"quantity": "reaction energy with the by-product in the gas, from the reactants apart", "eV": {"r²SCAN+rVV10": -1.79, "HSE06-D3(BJ)": -1.97, "optB88-vdW": -1.89, "rev-vdW-DF2": -1.62, "ωB97M-V": -1.86}, "agreement": "The slab's 5 methods with dispersion agree on the sign, and span 0.35 eV, or 20% of r²SCAN+rVV10's value."}], "states": [{"state": "the path's start", "is": "a minimum", "energy_eV": -1.45, "lengths_Å": {"H99–C120": 2.16, "Y106–O103": 2.35, "O72–H99": 0.97, "Y106–C120": 2.95, "Y106–C121": 2.88, "Y106–C123": 2.71, "Y106–C124": 2.71, "Y106–C125": 2.85}, "bonded_neighbours_Å": {"O72": "H99 0.97, Hf74 2.10, Hf55 2.15", "H99": "O72 0.97", "O103": "H104 0.99, Hf55 2.05, Y106 2.35", "Y106": "O103 2.35, 15 C at 2.66 to 2.95", "C120": "H126 1.08, C121 1.41, C125 1.42, Y106 2.95", "C121": "C123 1.41, C120 1.41, C122 1.49, Y106 2.88", "C123": "H130 1.08, C121 1.41, C124 1.42, Y106 2.71", "C124": "H131 1.08, C125 1.41, C123 1.42, Y106 2.71", "C125": "H132 1.08, C124 1.41, C120 1.42, Y106 2.85"}, "bader_charges_e": {"O72": -1.33, "H99": 0.61, "O103": -1.33, "Y106": 2.0, "C120": -0.19, "C121": -0.09, "C123": -0.18, "C124": -0.17, "C125": -0.16, "sum over the atoms from the gas": -0.02}, "gap_eV": {"r²SCAN+rVV10": 2.46, "HSE06-D3(BJ)": 3.21}, "dipole_e_Å": -0.05}, {"state": "the saddle", "is": "a saddle", "energy_eV": -0.98, "lengths_Å": {"H99–C120": 1.35, "Y106–O103": 2.2, "O72–H99": 1.29, "Y106–C120": 3.83, "Y106–C121": 3.34, "Y106–C123": 2.7, "Y106–C124": 2.98, "Y106–C125": 3.67}, "angles_deg": {"O72–H99–C120": 171, "Y106–C120–H99": 72, "C120–Y106–O103": 70, "C121–Y106–O103": 91, "C123–Y106–O103": 103, "C124–Y106–O103": 83, "C125–Y106–O103": 66}, "imaginary_wavenumber_per_cm": 971, "bonded_neighbours_Å": {"O72": "Hf74 2.06, Hf55 2.06", "H99": "C120 1.35", "O103": "H104 1.01, Hf55 2.07, Y106 2.20", "Y106": "O103 2.20, 12 C at 2.63 to 2.98", "C120": "H126 1.09, H99 1.35, C121 1.44, C125 1.45", "C121": "C123 1.39, C120 1.44, C122 1.49", "C123": "H130 1.09, C121 1.39, C124 1.45, Y106 2.70", "C124": "H131 1.08, C125 1.37, C123 1.45, Y106 2.98", "C125": "H132 1.08, C124 1.37, C120 1.45"}, "bader_charges_e": {"O72": -1.3, "H99": 0.43, "O103": -1.35, "Y106": 2.02, "C120": -0.19, "C121": -0.04, "C123": -0.23, "C124": -0.12, "C125": -0.05}, "gap_eV": {"r²SCAN+rVV10": 3.5, "HSE06-D3(BJ)": 4.24}, "dipole_e_Å": 0.57, "other_bonds_since_the_reactants": "O51–Hf55 parted"}, {"state": "the path's end", "is": "a minimum", "energy_eV": -1.31, "lengths_Å": {"H99–C120": 1.1, "Y106–O103": 2.17, "O72–H99": 2.34, "Y106–C120": 4.01, "Y106–C121": 3.37, "Y106–C123": 2.87, "Y106–C124": 3.33, "Y106–C125": 3.95}, "bonded_neighbours_Å": {"O72": "Hf74 1.98, Hf55 1.99", "H99": "C120 1.10", "O103": "H104 1.01, Hf55 2.11, Y106 2.17", "Y106": "O103 2.17, 11 C at 2.63 to 2.87", "C120": "H126 1.10, H99 1.10, C125 1.49, C121 1.50", "C121": "C123 1.37, C122 1.48, C120 1.50", "C123": "H130 1.09, C121 1.37, C124 1.47, Y106 2.87", "C124": "H131 1.08, C125 1.35, C123 1.47", "C125": "H132 1.08, C124 1.35, C120 1.49"}, "bader_charges_e": {"O72": -1.31, "H99": 0.12, "O103": -1.35, "Y106": 2.02, "C120": -0.01, "C121": -0.03, "C123": -0.18, "C124": -0.07, "C125": -0.05}, "gap_eV": {"r²SCAN+rVV10": 3.22, "HSE06-D3(BJ)": 4.13}, "dipole_e_Å": 0.99, "other_bonds_since_the_reactants": "Hf24–O51 formed, and O51–Hf55 parted"}, {"state": "the surface after the step", "is": "a minimum", "lengths_Å": {"Y106–O103": 2.26}, "bonded_neighbours_Å": {"O72": "Hf74 2.03, Hf55 2.11, Y106 2.22", "O103": "H104 0.98, Hf55 2.10, Y106 2.26", "Y106": "O72 2.22, O103 2.26, 10 C at 2.64 to 2.72"}, "bader_charges_e": {"O72": -1.38, "O103": -1.33, "Y106": 2.06}, "gap_eV": {"r²SCAN+rVV10": 3.64, "HSE06-D3(BJ)": 4.4}, "band_edges_from_the_vacuum_eV": {"r²SCAN+rVV10": {"highest_filled": -5.3, "lowest_empty": -1.66}, "HSE06-D3(BJ)": {"highest_filled": -5.72, "lowest_empty": -1.32}}, "dipole_e_Å": 0.3, "other_bonds_since_the_reactants": "O72–Y106 formed"}, {"state": "the leaving gas", "is": "a molecule of C₆H₈", "lengths_Å": {"H99–C120": 1.1}, "bonded_neighbours_Å": {"H99": "C120 1.10", "C120": "H99 1.10, H126 1.10, C125 1.50, C121 1.50", "C121": "C123 1.35, C122 1.49, C120 1.50", "C123": "H130 1.08, C121 1.35, C124 1.46", "C124": "H131 1.08, C125 1.35, C123 1.46", "C125": "H132 1.08, C124 1.35, C120 1.50"}, "bader_charges_e": {"H99": 0.02, "C120": 0.01, "C121": -0.03, "C123": -0.04, "C124": -0.04, "C125": -0.05}, "homo_lumo_gap_eV": {"r²SCAN+rVV10": 3.97, "HSE06-D3(BJ)": 4.78}}], "vibrations_at_its_top": {"method": "r²SCAN+rVV10, harmonic, with imaginary wavenumbers written as negative", "moving_atoms": "C18H23O2Y", "zero_point_energy_less_the_reactants_eV": -0.08, "wavenumbers_per_cm": [3239, 3229, 3224, 3214, 3210, 3207, 3205, 3194, 3192, 3188, 3133, 3114, 3103, 3099, 3098, 3070, 3065, 3055, 3012, 3010, 3005, 2945, 1529, 1520, 1519, 1501, 1500, 1498, 1481, 1479, 1473, 1464, 1439, 1438, 1414, 1412, 1408, 1399, 1399, 1389, 1381, 1377, 1367, 1337, 1264, 1263, 1260, 1258, 1242, 1220, 1207, 1138, 1110, 1092, 1087, 1071, 1066, 1055, 1051, 1042, 1040, 1037, 1026, 1008, 988, 987, 978, 952, 949, 944, 906, 891, 886, 871, 869, 866, 855, 854, 839, 824, 786, 781, 773, 766, 764, 720, 678, 647, 645, 632, 632, 631, 628, 626, 611, 583, 562, 522, 408, 340, 337, 332, 328, 324, 306, 293, 289, 265, 237, 234, 229, 214, 190, 181, 165, 157, 151, 135, 131, 122, 120, 94, 75, 72, 63, 56, 48, 36, 28, 18, 14, -977]}, "positions_Å": {"the saddle": "Hf55 4.22 4.83 16.88; O72 5.06 3.01 17.37; Hf74 4.86 1.49 15.99; H99 6.17 2.99 18.01; O103 5.21 5.82 18.41; H104 5.88 6.46 18.02; Y106 5.57 5.51 20.57; C107 4.31 3.51 21.77; C108 3.86 4.65 22.46; C109 4.03 4.93 23.93; C110 3.08 5.41 21.56; C111 3.03 4.72 20.32; C112 3.80 3.55 20.45; H113 4.91 2.72 22.19; H114 3.31 4.35 24.51; H115 5.02 4.65 24.29; H116 3.86 5.98 24.16; H117 2.57 6.33 21.79; H118 2.49 5.05 19.45; H119 3.97 2.82 19.66; C120 7.39 2.81 18.56; C121 7.19 2.65 19.98; C122 6.66 1.41 20.61; C123 7.66 3.80 20.61; C124 8.26 4.66 19.60; C125 8.12 4.05 18.38; H126 7.59 1.93 17.95; H127 7.24 0.54 20.29; H128 5.62 1.22 20.33; H129 6.71 1.46 21.70; H130 7.74 3.93 21.68; H131 8.76 5.60 19.78; H132 8.45 4.44 17.42; C133 6.09 7.25 22.50; C134 7.35 7.10 21.88; C135 8.60 6.59 22.54; C136 7.24 7.65 20.58; C137 5.94 8.15 20.41; C138 5.22 7.91 21.60; H139 5.86 6.96 23.52; H140 9.19 7.42 22.93; H141 9.24 6.03 21.86; H142 8.36 5.94 23.39; H143 8.04 7.70 19.86; H144 5.54 8.63 19.52; H145 4.20 8.19 21.80", "the surface after the step": "Hf55 4.23 4.66 16.72; O72 5.13 2.90 17.47; Hf74 4.92 1.44 16.08; O103 5.18 5.42 18.43; H104 5.79 6.16 18.18; Y106 6.01 3.56 19.40; C107 4.89 1.69 20.93; C108 5.40 2.63 21.86; C109 6.40 2.36 22.94; C110 4.68 3.84 21.68; C111 3.70 3.63 20.68; C112 3.82 2.30 20.22; H113 5.22 0.67 20.83; H114 5.93 1.86 23.78; H115 7.21 1.71 22.59; H116 6.85 3.28 23.31; H117 4.82 4.74 22.25; H118 2.99 4.36 20.32; H119 3.23 1.86 19.43; C133 8.48 2.82 20.09; C134 8.56 2.96 18.68; C135 8.95 1.91 17.69; C136 8.37 4.33 18.39; C137 8.20 5.03 19.60; C138 8.28 4.10 20.66; H139 8.62 1.89 20.63; H140 10.04 1.80 17.64; H141 8.62 2.21 16.69; H142 8.54 0.93 17.95; H143 8.37 4.75 17.39; H144 8.04 6.10 19.70; H145 8.19 4.32 21.71"}}], "other_sorts_that_were_searched": [{"sort": "scission of its Y–MeCp bond", "equation": "Y(MeCp)₃ → Y(MeCp)₂* + MeCp*", "outcome": "In DFT its product fell back, with no barrier."}], "rates": {"about": "Rates are by transition-state theory, from each named method's energies on r²SCAN+rVV10's structures, with a value for each temperature. The spread is the range of the methods' logarithms. rev-vdW-DF2 and optB88-vdW are close kin, so their agreement shows little. Gases are ideal, with their translation, rigid rotation, symmetry number and spin. Calculated vibrations are r²SCAN+rVV10's harmonic ones, of the whole molecule and of the surface's light atoms that it engages. A small imaginary one counts as real, and any under 50 cm⁻¹ is raised to that. Every site is taken to cover 0.2 nm², to match the calculated one, to ignore its neighbours and to trap each molecule that strikes it while it's empty. Desorption follows from that by detailed balance. “At once” marks a constant over kT/h, about 10¹³ s⁻¹, where this theory fails and no spread is given. A reaction's rate is how fast an unreacted site is converted for good, if that were its only reaction. A product can fall back until its by-product leaves, or until a further step uses it up, which is assumed to take a second. Only the time that a site spends unreacted is counted, so a rate can exceed that step's. The rate includes the wait for a molecule, so it can't exceed the collisions, and methods that all reach that limit may still differ on the barrier. Tunnelling, other conformers and a weakly bound molecule's free gliding are left out, so the spread isn't the whole error. These are single steps on an ideal face, and not rates of growth.", "celsius": [150, 250, 350, 450], "gas_pressure_Pa": 10, "log10_collisions_with_a_site_per_second": [4.2, 4.1, 4.1, 4.0], "the_whole_molecule": {"vibrations": "calculated", "entropy_of_adsorption_J_per_mol_K_at_250_C_and_1_bar": -226, "desorption": {"log10_prefactor_per_second_at_250_C": 19.7, "arrhenius_activation_energy_eV_at_250_C": {"r²SCAN+rVV10": 1.53, "rev-vdW-DF2": 1.22, "optB88-vdW": 1.53, "HSE06-D3(BJ)": 1.6, "ωB97M-V": 1.58}, "log10_rate_constant_per_second": {"r²SCAN+rVV10": [1.4, 5.0, 7.3, 9.0], "rev-vdW-DF2": [5.2, 8.0, 9.9, 11.2], "optB88-vdW": [1.5, 5.0, 7.3, 9.0], "HSE06-D3(BJ)": [0.6, 4.3, 6.7, 8.5], "ωB97M-V": [0.9, 4.5, 6.9, 8.6], "spread": [4.6, 3.7, 3.2, 2.7]}}, "log10_share_of_sites_taken_if_it_did_not_react": {"r²SCAN+rVV10": [0.0, -0.9, -3.2, -5.0], "rev-vdW-DF2": [-1.1, -3.9, -5.8, -7.2], "optB88-vdW": [0.0, -0.9, -3.3, -5.0], "HSE06-D3(BJ)": [0.0, -0.4, -2.7, -4.5], "ωB97M-V": [0.0, -0.5, -2.8, -4.6], "spread": [1.1, 3.5, 3.1, 2.7]}}, "reactions": [{"equation": "O–H* + Y(MeCp)₃ → O–Y(MeCp)₂* + MeCpH", "vibrations": "calculated", "over_its_transition_state_from_the_bound_molecule": {"log10_prefactor_per_second_at_250_C": 12.6, "arrhenius_activation_energy_eV_at_250_C": {"r²SCAN+rVV10": 0.51, "rev-vdW-DF2": 0.36, "optB88-vdW": 0.35, "HSE06-D3(BJ)": 0.52, "ωB97M-V": 0.8}, "log10_rate_constant_per_second": {"r²SCAN+rVV10": [6.5, 7.7, 8.5, 9.0], "rev-vdW-DF2": [8.3, 9.1, 9.7, 10.1], "optB88-vdW": [8.4, 9.2, 9.7, 10.1], "HSE06-D3(BJ)": [6.4, 7.6, 8.4, 9.0], "ωB97M-V": [3.1, 4.9, 6.2, 7.0], "spread": [5.3, 4.3, 3.5, 3.1]}}, "log10_reverse_rate_constant_per_second": {"r²SCAN+rVV10": [9.8, 10.3, 10.6, 10.9], "rev-vdW-DF2": [9.7, 10.2, 10.5, 10.8], "optB88-vdW": [8.8, 9.5, 9.9, 10.3], "HSE06-D3(BJ)": [8.9, 9.6, 10.0, 10.4], "ωB97M-V": [6.9, 7.9, 8.6, 9.2], "spread": [2.9, 2.4, 2.0, 1.7]}, "log10_chance_that_a_colliding_molecule_reacts_before_it_leaves": {"r²SCAN+rVV10": [0.0, 0.0, 0.0, -0.3], "rev-vdW-DF2": [0.0, 0.0, -0.4, -1.1], "optB88-vdW": [0.0, 0.0, 0.0, 0.0], "HSE06-D3(BJ)": [0.0, 0.0, 0.0, -0.1], "ωB97M-V": [0.0, -0.1, -0.8, -1.6], "spread": [0.0, 0.1, 0.8, 1.6]}, "log10_rate_per_site_per_second": {"r²SCAN+rVV10": [4.1, 4.1, 4.0, 3.8], "rev-vdW-DF2": [4.2, 4.1, 3.7, 2.9], "optB88-vdW": [4.2, 4.1, 4.1, 4.0], "HSE06-D3(BJ)": [4.1, 4.1, 4.1, 3.9], "ωB97M-V": [3.1, 3.9, 3.2, 2.4], "spread": [1.1, 0.2, 0.9, 1.6]}}]}, "notes_on_the_results": {"doubts": ["The bound molecule comes within 2.8 Å of its periodic image, so its energy includes that contact."]}, "run_times": ["placing of the adsorbate's starts, by geometry alone: 7 s on 4 vCPUs (AMD EPYC).", "relaxations with a learned potential, and not DFT, 2 runs (145 atoms): 3 to 57 s each on one shared H100.", "anneals by molecular dynamics, and relaxations with a learned potential, and not DFT, 2 runs (131 to 145 atoms): 34 to 59 s each on one shared H100.", "search for poses with the learned potential PET-MAD-S 1.6.0 and D3 (145 atoms): 1,476 s on 16 vCPUs (Intel Xeon).", "r²SCAN+rVV10 relaxation, with the learned potential PET-MAD choosing the steps, 14 runs (105 to 145 atoms): 51 to 437 s each on 16 vCPUs (AMD EPYC, Intel Xeon).", "r²SCAN+rVV10 single point, with a search for lower electronic states, 16 runs (105 to 145 atoms): 91 to 667 s each on 16 vCPUs (AMD EPYC, Intel Xeon).", "r²SCAN+rVV10 relaxation of a molecule in the DFT code, with the learned potential PET-MAD choosing the steps (40 atoms): 80 s on 16 vCPUs (AMD EPYC).", "r²SCAN+rVV10 single point of a molecule in the DFT code, with a search for lower electronic states (40 atoms): 80 s on 16 vCPUs (AMD EPYC).", "search for the step's paths with the learned potential PET-MAD and D3(BJ), 2 runs (145 atoms): 5,537 to 13,142 s each on 16 vCPUs (AMD EPYC, Intel Xeon).", "first guesses at the step's saddles with the learned potential PET-MAD and D3(BJ), 2 runs (145 atoms): 814 to 960 s each on 16 vCPUs (AMD EPYC).", "searches for saddles and their ends with a learned potential, and not DFT, 6 runs (145 atoms): 19 to 433 s each on one shared H100.", "turning groups about their bonds, with no energies, 2 runs: 3 to 4 s each on 4 vCPUs (AMD EPYC).", "checks of the proposed structures with the learned potential PET-MAD and D3(BJ), 2 runs (145 atoms): 468 to 1,002 s each on 8 vCPUs (AMD EPYC).", "r²SCAN+rVV10 search for saddles and their ends in the DFT code, with the learned potential PET-MAD choosing the steps, 2 runs (145 atoms): 4,630 to 24,086 s each on 32 vCPUs (Intel Xeon).", "r²SCAN+rVV10 relaxation of a molecule in the DFT code, with the learned potential PET-MAD choosing the steps (14 atoms): 26 s on 8 vCPUs (AMD EPYC).", "r²SCAN+rVV10 single point of a molecule in the DFT code, with a search for lower electronic states (14 atoms): 37 s on 8 vCPUs (AMD EPYC).", "rev-vdW-DF2 single point of a molecule in the DFT code, with a search for lower electronic states (40 atoms): 25 s on 16 vCPUs (AMD EPYC).", "optB88-vdW single point of a molecule in the DFT code, with a search for lower electronic states (40 atoms): 27 s on 16 vCPUs (AMD EPYC).", "HSE06-D3(BJ) single point of a molecule in the DFT code, with a search for lower electronic states (40 atoms): 151 s on 16 vCPUs (Intel Xeon).", "ωB97M-V single point of a molecule in the DFT code, with a search for lower electronic states (40 atoms): 661 s on 16 vCPUs (Intel Xeon).", "rev-vdW-DF2 single point of a molecule in the DFT code, with a search for lower electronic states (14 atoms): 21 s on 8 vCPUs (AMD EPYC).", "optB88-vdW single point of a molecule in the DFT code, with a search for lower electronic states (14 atoms): 22 s on 8 vCPUs (AMD EPYC).", "HSE06-D3(BJ) single point of a molecule in the DFT code, with a search for lower electronic states (14 atoms): 28 s on 8 vCPUs (AMD EPYC).", "ωB97M-V single point of a molecule in the DFT code, with a search for lower electronic states (14 atoms): 102 s on 8 vCPUs (AMD EPYC).", "rev-vdW-DF2 single point, with a search for lower electronic states, 2 runs (105 to 145 atoms): 53 to 167 s each on 16 vCPUs (AMD EPYC, Intel Xeon).", "optB88-vdW single point, with a search for lower electronic states, 2 runs (105 to 145 atoms): 46 to 167 s each on 16 vCPUs (AMD EPYC, Intel Xeon).", "HSE06-D3(BJ) single point, with a search for lower electronic states (105 atoms): 24 s on one H200.", "ωB97M-V single point, with a search for lower electronic states (105 atoms): 50 s on one H200.", "rev-vdW-DF2 single points on 4 structures in the DFT code, with a search for lower electronic states (145 atoms): 234 s on 16 vCPUs (AMD EPYC).", "optB88-vdW single points on 4 structures in the DFT code, with a search for lower electronic states (145 atoms): 663 s on 16 vCPUs (Intel Xeon).", "HSE06-D3(BJ) single points on 4 structures in the DFT code, with a search for lower electronic states (145 atoms): 3,323 s on 16 vCPUs (Intel Xeon).", "ωB97M-V single points on 4 structures in the DFT code, with a search for lower electronic states (145 atoms): 9,601 s on 16 vCPUs (Intel Xeon).", "r²SCAN+rVV10 force constants by finite differences in the DFT code, 17 runs (40 to 145 atoms): 168 to 2,823 s each on 16 vCPUs (AMD EPYC, Intel Xeon).", "HSE06-D3(BJ) single point, with a search for lower electronic states (145 atoms): 1,927 s on 16 vCPUs (Intel Xeon).", "ωB97M-V single point, with a search for lower electronic states (145 atoms): 2,104 s on 16 vCPUs (AMD EPYC).", "r²SCAN+rVV10 force constants by finite differences in the DFT code (14 atoms): 1,506 s on 8 vCPUs (Intel Xeon)."]}